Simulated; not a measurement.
{"formula": "ZnMnCr2F8", "space_group": "C2/m", "property": "relaxed structure and formation energy", "method": {"name": "r²SCAN+U (U = 1.7 eV on Mn and 1 eV on Cr)", "program": "dft", "known_error": "On oxides and halides with a U in our tests, it missed measured formation enthalpies by 0.03 eV per atom and volumes by 1% on average. Its competing phases and elements may have used one too. Put on one zero, their energies agreed within 0.13 meV per atom in nine of ten, but about one magnetic run in fifty ended in another state."}, "notes": ["A learned potential took the relaxation's first steps, and DFT finished it. No distortion of lower symmetry was looked for, except any that an order of spins or orbitals brings, so the crystal may be unstable against one.", "The hull is built from a list of measured and predicted phases of these elements, in the same method. Most of those were relaxed by a learned potential and then loosely by DFT, which in a few left the potential's cell as it was.", "The energies of the metals with a U, and of O₂, F₂ and Cl₂, each have a shift that is fitted to measured formation enthalpies.", "In our tests on fluorides of Cr and Co, the method favoured the metal's higher valence by about 0.2 eV per metal atom, which bears on the energy above the hull.", "A label such as F1 counts that element's sites, in the structure's order.", "The formation energy is relative to hcp Zn, Mn's fitted energy, Cr's fitted energy and F₂'s fitted energy.", "Our list of phases has no other structure of this formula, so none was compared.", "In our tests on five chlorides and bromides, the gap in r²SCAN with a U was up to 1.5 eV too narrow. We have tested no fluoride, whose gap may be several eV too narrow.", "r²SCAN+U can choose the wrong magnetic order, or give one to a crystal that really has none."], "caution": "Some of these results are doubtful; see the notes after them.", "values": {"formation_energy_eV_per_atom": -2.723, "energy_above_hull_meV_per_atom": 45, "band_gap_eV": 1.89, "gap_is_direct": false, "least_direct_gap_eV": 1.93, "density_g_per_cm3": 4.13, "volume_Å3_per_atom": 12.62, "magnetic_order": "ferrimagnetic", "kind_of_order_is_decided_in_this_method": false, "net_moment_μB_per_formula_unit": 3.0, "dimensions_of_bonding": 3, "is_polar": false, "nearest_neighbours_Å": {"Cr–F": 1.98, "Zn–F": 1.98, "Mn–F": 2.06}, "neighbours": {"Zn": "6 F (2 at 1.98 and 4 at 2.08 Å) [ZnF₆ octahedron, angles 78 to 102°]", "Mn": "6 F (2 at 2.06 and 4 at 2.17 Å) [MnF₆ octahedron, angles 74 to 106°]", "Cr": "6 F (4 at 1.98 to 2.00 and 2 at 2.39 to 2.41 Å) [CrF₆ octahedron, uneven bonds, angles 78 to 101°]", "F1": "1 Zn at 1.98 Å and 2 Cr at 1.98 and 2.41 Å", "F2": "2 Cr at 1.98 and 2.39 Å and 1 Mn at 2.06 Å", "F3": "1 Cr at 2.00 Å, 1 Zn at 2.08 Å and 1 Mn at 2.17 Å"}, "shortest_distances_of_other_pairs_Å": {"Cr–Cr": 3.3, "Zn–Mn": 3.35, "Zn–Cr": 3.65, "Mn–Cr": 3.72}, "lowest_mixture_of_other_formulas": [{"formula": "CrF3", "space_group": "R-3c", "share_of_atoms": 0.667, "formation_energy_eV_per_atom": -3.044, "structure_is_from": "the Materials Project"}, {"formula": "MnF2", "space_group": "P4_2/mnm", "share_of_atoms": 0.25, "formation_energy_eV_per_atom": -2.953, "structure_is_from": "the Materials Project"}, {"formula": "Zn", "share_of_atoms": 0.083}], "energy_above_that_mixture_meV_per_atom": 45}, "structure": {"cell": {"a": 6.852, "b": 6.616, "c": 6.707, "beta": 94.84}, "sites": [["Zn", "2a", 0, 0, 0], ["Mn", "2c", 0, 0, 0.5], ["Cr", "4i", 0.4958, 0, 0.2455], ["F", "4i", 0.2893, 0, 0.0203], ["F", "4i", 0.3018, 0, 0.5256], ["F", "8j", 0.0004, 0.1976, 0.2418]], "relaxed_in": "r²SCAN+U (U = 1.7 eV on Mn and 1 eV on Cr)", "before_relaxation": {"source": "a calculated one from the Alexandria database", "space_group": "C2/m", "cell": {"a": 6.947, "b": 6.785, "c": 6.772, "beta": 93.97}, "sites": [["Zn", "2a", 0, 0, 0], ["Mn", "2c", 0, 0, 0.5], ["Cr", "4i", 0.4963, 0, 0.2459], ["F", "4i", 0.2915, 0, 0.017], ["F", "4i", 0.3025, 0, 0.5218], ["F", "8j", 0.0001, 0.1967, 0.2435]]}}, "notes_on_the_results": {"notes": ["Through its 6 F, Zn shares edges with 2 Mn, and corners with 8 Cr. Through its 6 F, Mn shares edges with 2 Zn, and corners with 8 Cr. Through its 6 F, Cr shares edges with 2 Cr, and corners with 4 Zn and 4 Mn.", "The magnetic order is undecided, since the lowest states are too close to rank with confidence.", "The gap depends on the order: in r²SCAN+U and on the same k-points, another state, with opposed spins and no net moment, has a gap that is 0.06 eV wider.", "Occupations of the d shells' natural orbitals, out of 1 for each spin, with U = 1 eV on Cr and 1.7 eV on Mn: Mn, majority 1.00 × 4, 0.99 and minority 0.08, 0.06, 0.03, 0.02 × 2; Cr, majority 0.99 × 2, 0.98, 0.95, 0.17 and minority 0.13, 0.06, 0.05, 0.03 × 2.", "The electrons with a U may settle in several states, and this is the lowest that a search found in this cell.", "The band gap runs from the top of the valence bands at a point near k = (0.44, 0.5, −0.28) in the majority spin to the bottom of the conduction bands at Γ in the other. The least direct gap within one spin lies at Γ. Here k is in the reciprocal axes of the conventional cell."]}, "run_times": {"relaxation_and_ground_state": ["The learned potential PET-OMat, first guess at the structure, which DFT may not use (12 atoms): 10 s on 4 vCPUs (Intel Xeon).", "r²SCAN+U single point, 12 runs (spin-polarised): from 5 s (12 atoms, 32 k-points, light settings) to 20 s (24 atoms, 32 k-points, light settings) on 4 vCPUs (AMD EPYC), summing to 2.6 min.", "r²SCAN+U single point, 9 runs (spin-polarised): from 8 s (24 atoms, 36 k-points, light settings) to 17 s (24 atoms, 128 k-points) on 16 vCPUs (AMD EPYC), summing to 99 s.", "r²SCAN+U search for the lowest filling of the orbitals, 2 runs (12 atoms, 18 k-points, spin-polarised, light settings): 7 to 12 s each on 4 vCPUs (AMD EPYC).", "r²SCAN+U relaxation, 3 runs (spin-polarised): from 11 s (12 atoms, 64 k-points, 6 steps) to 28 s (24 atoms, 128 k-points, 5 steps) on 16 vCPUs (AMD EPYC), summing to 67 s.", "r²SCAN+U single point with band energies, 2 runs (12 atoms, 256 k-points, spin-polarised): 18 s (bands at 126 k-points) and 18 s (bands at 29 k-points) on 16 vCPUs (AMD EPYC).", "Together these used 66 vCPU-minutes."]}}